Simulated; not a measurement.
{"formula": "Ag2AuBi", "space_group": "P4/mmm", "property": "orbital make-up of the electronic states", "method": {"name": "r²SCAN, with Löwdin's projections of the states", "program": "our DFT code", "known_error": "In our tests on 61 crystals, our DFT code and VASP agreed within 0.05 eV on a centre and 1 point on a share nine times in ten, but another choice of orbitals often changes a share by 10 to 60% of itself, and typically moves a centre by 0.1 eV, or by 0.3 for an early metal's d and 0.7 for a metal's p."}, "notes": ["Our DFT code projects the states on free atoms' orbitals, made orthogonal by Löwdin's method, and our own script averages over energy, so counts and shares are approximate.", "A shell's centre is the mean energy of the middle 80% of its filled states, over all its element's atoms, and its marks are the means around their 10% and 90% points. Its count includes its share of the bonds, so a formally empty shell has one too.", "Energies are from the Fermi level, and states are counted down to −12 eV, or −17 for Bi 6s and Bi 6p. A shell may have gaps between its marks, so its centre is a mean and needn't be a level. Weight in a distant band can pull a mark far out, and the centre too.", "Densities of states are of both spins, and are converged to about 5%, except beside narrow peaks and in dips. Those at the Fermi level are averaged over about 0.1 eV, so beside a steep edge they take in its tail.", "The rest of the states lies in shells that aren't named, such as most elements' outer s, or in no orbital, as between the atoms. Most metals' empty p shells aren't projected on, so their neighbours' counts and shares take in part of that weight.", "These states are calculated without spin–orbit coupling, which would split Au 5d and Bi 6p."], "values": {"filled_shells": {"Ag 4d": {"electrons_per_atom": 9.9, "centre_eV": -4.83, "lower_mark_eV": -5.9, "upper_mark_eV": -3.6}, "Au 5d": {"electrons_per_atom": 9.7, "centre_eV": -4.42, "lower_mark_eV": -5.8, "upper_mark_eV": -3.2}, "Bi 6s": {"electrons_per_atom": 1.9, "centre_eV": -11.1, "lower_mark_eV": -12.3, "upper_mark_eV": -3.5}, "Bi 6p": {"electrons_per_atom": 3.6, "centre_eV": -3.6, "lower_mark_eV": -6.5, "upper_mark_eV": -0.6}}, "states_at_the_fermi_level_per_eV_per_atom": 0.3, "mean_states_per_eV_per_atom_in_ranges_from_the_fermi_level": {"−1.5 to 0 eV": 0.33, "−0.3 to 0 eV": 0.3, "0 to 0.3 eV": 0.3, "0 to 1.5 eV": 0.31}, "shares_at_the_fermi_level_percent": {"Bi 6p": 47, "Ag 4d": 8, "Au 5d": 6, "Bi 6s": 2, "the rest": 37}, "states_at_the_fermi_level_per_eV_per_atom_of_its_element": {"Ag 4d": 0.046, "Au 5d": 0.071, "Bi 6s": 0.027, "Bi 6p": 0.56}}, "structure": {"cell": {"a": 4.315, "c": 4.387}, "sites": [["Ag", "2e", 0, 0.5, 0.5], ["Au", "1a", 0, 0, 0], ["Bi", "1c", 0.5, 0.5, 0]], "relaxed_in": "r²SCAN", "starting_structure": "a calculated one from the Alexandria database"}, "ground_state": {"method": "r²SCAN", "program": "our DFT code", "energy_above_hull_meV_per_atom": 125, "magnetic_order": "none"}, "notes_on_the_results": {"notes": ["Within 1.5 eV of the Fermi level the density of states, per eV and atom and averaged over about 0.1 eV, is highest (0.37) at the lower end of that range. Within 1.5 eV of the Fermi level it is lowest (0.29) at +0.60 eV."]}, "run_times": {"this_property": ["Our DFT code, r²SCAN single point with density of states (4 atoms, 8×8×8 k-mesh, 15×15×15 k-mesh for the density of states): 32 s on 4 vCPUs (Intel Xeon)."]}}